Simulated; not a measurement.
{"formula": "Hf4TiC5", "space_group": "I4/m", "property": "relaxed structure and formation energy", "method": {"name": "r²SCAN", "program": "dft", "known_error": "On alloys and other crystals with few anions or none in our tests, it missed measured formation enthalpies by 0.05 eV per atom and volumes by 1.5% on average. Its competing phases and elements may have used any of our builds. Put on one zero, their energies agreed within 0.13 meV per atom in nine of ten, but about one magnetic run in fifty ended in another state."}, "notes": ["A learned potential took the relaxation's first steps, and DFT finished it. No distortion of lower symmetry was looked for, except any that an order of spins or orbitals brings, so the crystal may be unstable against one.", "The values with spin–orbit coupling rest on a further run, with no atom moved. All the others leave it out.", "The hull is built from a list of measured and predicted phases of these elements, in the same method. Most of those were relaxed by a learned potential and then loosely by DFT, which in a few left the potential's cell as it was.", "In our tests the cohesive energies of 22 transition metals missed by 0.4 eV per atom on average, and a compound carries its elements' errors in proportion.", "The states at the Fermi level are averaged over about 0.1 eV.", "A label such as C1 counts that element's sites, in the structure's order.", "The formation energy is relative to hcp Hf, ω-Ti (lower in r²SCAN than its usual form) and graphite.", "Our list of phases has no other structure of this formula, so none was compared."], "structure": {"cell": {"a": 7.248, "c": 4.592}, "sites": [["Hf", "8h", 0.2013, 0.3999, 0], ["Ti", "2a", 0, 0, 0], ["C", "2b", 0, 0, 0.5], ["C", "8h", 0.0987, 0.7049, 0]], "relaxed_in": "r²SCAN", "before_relaxation": {"source": "a calculated one from the Alexandria database", "space_group": "I4/m", "cell": {"a": 7.266, "c": 4.596}, "sites": [["Hf", "8h", 0.2013, 0.4001, 0], ["Ti", "2a", 0, 0, 0], ["C", "2b", 0, 0, 0.5], ["C", "8h", 0.0987, 0.7048, 0]]}}, "values": {"formation_energy_eV_per_atom": -1.03, "energy_above_hull_meV_per_atom": 34, "cohesive_energy_eV_per_atom": 7.85, "band_gap_eV": 0.0, "states_at_fermi_level_per_eV_per_atom": 0.12, "unenhanced_sommerfeld_coefficient_mJ_per_K2_per_mol_of_atoms": 0.28, "density_g_per_cm3": 11.31, "volume_Å3_per_atom": 12.06, "magnetic_order": "none", "formation_energy_with_spin_orbit_eV_per_atom": -1.032, "band_gap_with_spin_orbit_eV": 0.0, "states_at_fermi_level_with_spin_orbit_per_eV_per_atom": 0.13, "dimensions_of_bonding": 3, "is_polar": false, "nearest_neighbours_Å": {"Ti–C": 2.26, "Hf–C": 2.28}, "neighbours": {"Hf": "6 C at 2.28 to 2.33 Å, 9 Hf at 3.23 to 3.26 Å and 3 Ti (2 at 3.24 and 1 at 3.25 Å) [HfC₆ octahedron]", "Ti": "6 C (4 at 2.26 and 2 at 2.30 Å) and 12 Hf (8 at 3.24 and 4 at 3.25 Å) [TiC₆ octahedron]", "C1": "4 Hf at 2.28 Å and 2 Ti at 2.30 Å", "C2": "1 Ti at 2.26 Å and 5 Hf (1 at 2.29, 3 at 2.30 and 1 at 2.33 Å)"}, "lowest_mixture_of_other_formulas": [{"formula": "HfC", "space_group": "Fm-3m", "share_of_atoms": 0.8, "formation_energy_eV_per_atom": -1.086, "structure_is_from": "the Materials Project"}, {"formula": "TiC", "space_group": "Fm-3m", "share_of_atoms": 0.2, "formation_energy_eV_per_atom": -0.98, "structure_is_from": "the Materials Project"}], "energy_above_that_mixture_meV_per_atom": 34}, "notes_on_the_results": {"notes": ["Through its 6 C, Hf shares edges with 9 Hf and 3 Ti, and corners with 5 Hf (Hf–C–Hf 178 to 180°) and 1 Ti. Through its 6 C, Ti shares edges with 12 Hf, and corners with 4 Hf and 2 Ti (Ti–C–Ti 180°).", "The relaxed crystal is itself among the listed phases, one from Alexandria.", "No lower state came from starting with parallel spins.", "Its electrons could fill whole bands, but these overlap the next by at least 1.57 eV."]}, "run_times": {"relaxation_and_ground_state": ["The learned potential PET-MAD, first guess at the structure, which DFT may not use (10 atoms): 11 s on 4 vCPUs (Intel Xeon).", "r²SCAN single point, 5 runs (10 atoms): from 8 s (96 k-points, spin-polarised) to 25 s (256 k-points, spin-polarised, light settings) on 4 vCPUs, summing to 76 s.", "r²SCAN relaxation, 2 runs (10 atoms, 4 steps): 18 s (320 k-points) and 58 s (768 k-points) on 4 vCPUs (Intel Xeon).", "r²SCAN single point with band energies (10 atoms, 360 k-points, bands at 282 k-points): 21 s on 4 vCPUs (AMD EPYC 9R45).", "r²SCAN single point with density of states (10 atoms, 192 k-points, 1,536-point k-mesh for the density of states): 12 s on 4 vCPUs (Intel Xeon).", "r²SCAN+SOC single point with density of states (10 atoms, 192 k-points, 1,536-point k-mesh for the density of states): 60 s on 4 vCPUs (Intel Xeon).", "Together these used 17 vCPU-minutes."]}}